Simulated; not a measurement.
{"formula": "GaPTeSe3", "space_group": "P1", "property": "piezoelectric response", "method": {"name": "r²SCAN+rVV10, from the Berry phases and stresses of strained cells, the Born charges and the vibrations at Γ, at 0 K, with the response to a field in r²SCAN", "program": "dft", "known_error": "In our tests of r²SCAN on three crystals like wurtzite, d₃₃ was 2 to 20% from the measured one, and a soft crystal's coefficients, or those whose electrons' and atoms' parts largely cancel, can be much further off."}, "notes": ["The coefficients are the independent ones of one domain, in Voigt's notation, with x along a and y in the plane of a and b. e is for a held strain, and d for a free crystal. Both change sign in the inverted crystal.", "The values leave out spin–orbit coupling.", "The remaining notes are on the crystal's structure and ground state.", "Without spin–orbit coupling, a narrow gap in r²SCAN+rVV10 of a compound of Sb, Te, Hg or Tl can be too wide as well as too narrow."], "values": {"largest_longitudinal_e_C_per_m2": 0.28, "largest_longitudinal_d_pC_per_N": 9.4, "largest_shear_d_pC_per_N": 20.5, "size_of_hydrostatic_d_pC_per_N": 6.5, "largest_longitudinal_g_mV_m_per_N": 97.2, "largest_thickness_coupling_k2_percent": 1.7, "largest_shear_thickness_coupling_k2_percent": 2.6, "largest_clamped_film_e31f_C_per_m2": 0.25, "largest_harvesting_figure_GPa": 0.67, "e_C_per_m2": {"e11": 0.1, "e12": -0.05, "e13": -0.02, "e14": 0.13, "e15": 0.12, "e16": 0.0, "e21": 0.17, "e22": 0.08, "e23": 0.01, "e24": 0.03, "e25": 0.14, "e26": 0.05, "e31": -0.01, "e32": 0.03, "e33": 0.03, "e34": 0.07, "e35": 0.07, "e36": -0.07}, "d_pC_per_N": {"d11": 4.5, "d12": 0.4, "d13": -3.6, "d14": 4.4, "d15": 4.9, "d16": -0.7, "d21": 9.2, "d22": 7.3, "d23": -10.2, "d24": 0.2, "d25": 5.7, "d26": 5.0, "d31": -1.1, "d32": -0.2, "d33": 1.7, "d34": 3.4, "d35": 2.2, "d36": -5.5}}, "structure": {"cell": {"a": 5.804, "b": 5.954, "c": 6.246, "alpha": 116.29, "beta": 117.35, "gamma": 90.65}, "sites": [["Ga", "1a", 0, 0, 0], ["P", "1a", 0.262, 0.7711, 0.5082], ["Te", "1a", 0.8555, 0.41, 0.2354], ["Se", "1a", 0.1556, 0.1139, 0.75], ["Se", "1a", 0.3775, 0.8747, 0.2634], ["Se", "1a", 0.5966, 0.6492, 0.7539]], "relaxed_in": "r²SCAN+rVV10", "starting_structure": "a calculated one from the Open Quantum Materials Database"}, "ground_state": {"method": "r²SCAN+rVV10", "program": "dft", "energy_above_hull_meV_per_atom": 59, "magnetic_order": "none"}, "notes_on_the_results": {"notes": ["Elastic constants, with the atoms free and no field: C₁₁ = 44.4, C₁₂ = 4.5, C₁₃ = 26.1, C₂₂ = 37.4, C₂₃ = 23.3, C₃₃ = 41.4, C₄₄ = 26.1, C₅₅ = 28.2 and C₆₆ = 14.9 GPa, among others.", "The longitudinal e is largest in size along (x, y, z) = (0.69, 0.49, 0.53), at +0.28 C/m². Of that, +0.35 comes from the electrons with the atoms held, and −0.07 from the atoms' shifts, to which the vibration at 372 cm⁻¹ (84% P and 10% Se, by kinetic energy) gives −0.14.", "A plate's most nearly longitudinal thickness vibration has a coupling k² of up to 1.7%, with the plate's normal along (x, y, z) = (0.75, 0.64, 0.18). Along it, the static permittivity with the cell held is 10.7, and the stiffness against stretching is 40 GPa. A shear thickness vibration's k² is up to 2.6%, with the normal along (x, y, z) = (0.80, 0.56, −0.22). Its motion is along (x, y, z) = (0.54, 0.06, 0.84), with an e of 0.23 C/m² in size and a stiffness at zero field of 21.8 GPa. The static permittivity along that normal is 10.2.", "In a film that its substrate holds in the plane, the transverse coefficient e₃₁,f, which is the charge on its faces for a stretch in the plane, is up to 0.25 C/m² in size, with the film's normal along (x, y, z) = (−0.29, −0.67, 0.68). With that normal, e₃₁,f is −0.25 C/m² for a stretch along (x, y, z) = (0.89, 0.09, 0.46), against +0.04 for one across that. Of the −0.25, +0.02 comes from the electrons with the atoms held, and −0.27 from the atoms' shifts, to which the vibration at 51 cm⁻¹ (52% Se and 40% Te, by kinetic energy) gives −0.20. The harvesting figure e₃₁,f²/ε is up to 0.67 GPa, with the normal along (x, y, z) = (−0.28, −0.67, 0.68), where the film's relative permittivity is 10.2.", "In size, the largest longitudinal d is 9.4 pC/N, along (x, y, z) = (0.61, 0.79, 0.09). The largest voltage coefficient g of a plate with electrodes on its faces, which is d over the free crystal's permittivity, both along its normal, is 97.2 mV m/N, along (x, y, z) = (0.57, 0.82, 0.06). The largest shear coefficient of any cut is 20.5 pC/N in size, with the field along (x, y, z) = (0.17, 0.99, 0.00), and the shear in the plane normal to the field. The hydrostatic coefficient, which is the polarisation that an equal pressure on all sides gives, is 6.5 pC/N in size."]}, "run_times": {"this_property": ["r²SCAN+rVV10 finite-difference Γ-point phonons with their ground state (6 atoms, 120 k-points): 3.5 min on 16 vCPUs (Intel Xeon).", "r²SCAN DFPT permittivity and Born charges with their ground state (6 atoms, 120 k-points, further k-points of its own for the field's response): 54 s on 16 vCPUs (Intel Xeon).", "r²SCAN+rVV10 single point with Berry-phase polarisation, 10 runs (6 atoms, 6×6×6 k-mesh): 7 to 44 s each on 16 vCPUs, summing to 3.4 min.", "r²SCAN+rVV10 single point with Berry-phase polarisation, 3 runs (6 atoms, 6×6×6 k-mesh): 58 to 67 s each on 4 vCPUs (Intel Xeon), summing to 3.1 min.", "Together these used 2.3 vCPU-hours."]}}